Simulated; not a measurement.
{"formula": "LaNiRhSnP", "space_group": "P4/nmm", "property": "plasma frequency and Fermi velocity", "method": {"name": "r²SCAN", "program": "The DFT code and BoltzTraP2 26.3.1", "known_error": "In our tests on 28 metals, its plasma frequencies missed the measured ones by 13% in the median and were mostly too high, most of all in the magnets Fe and FeSn, at 1.7 and 2.6 times the measured."}, "notes": ["BoltzTraP2 interpolated the bands from 720 irreducible k-points. The sums over the Fermi surface are at 300 K, without spin–orbit coupling. The plasma frequency is Drude's, unscreened. All electrons are taken to have one mean free path λ, which isn't calculated. Correlations that make electrons heavier are left out."], "values": {"plasma_frequency_eV": 4.31, "rms_fermi_velocity_1e5_m_per_s": 4.64, "resistivity_times_mean_free_path_1e-16_ohm_m2": 13.6, "lowest_plasma_frequency_eV": 3.59, "highest_plasma_frequency_eV": 4.63, "resistivity_times_mean_free_path_along_best_axis_1e-16_ohm_m2": 12.2, "resistivity_times_mean_free_path_along_worst_axis_1e-16_ohm_m2": 17.6}, "structure": {"origin_choice": 2, "cell": {"a": 4.234, "c": 10.281}, "sites": [["La", "2c", 0.25, 0.25, 0.2163], ["Ni", "2a", 0.75, 0.25, 0], ["Rh", "2c", 0.25, 0.25, 0.662], ["Sn", "2b", 0.75, 0.25, 0.5], ["P", "2c", 0.25, 0.25, 0.8902]], "relaxed_in": "r²SCAN", "starting_structure": "a calculated one from the Open Quantum Materials Database"}, "ground_state": {"method": "r²SCAN", "program": "dft", "energy_above_hull_meV_per_atom": 45, "magnetic_order": "none"}, "notes_on_the_results": {"notes": ["The plasma frequency is 4.63 eV in the ab plane and 3.59 along c, with a root mean square of 4.31. On their own k-mesh, these sums have 0.61 states per eV and atom at the Fermi level.", "The resistivity times λ is 12.2 × 10⁻¹⁶ Ω m² in the ab plane and 17.6 along c, with a harmonic mean of 13.6."]}, "run_times": {"this_property": ["r²SCAN single point with band energies (10 atoms, 256 k-points, bands at 50 k-points): 29 s on 4 vCPUs (Intel Xeon).", "r²SCAN single point with band energies, 6 runs (10 atoms, 256 k-points): from 11 s (bands at 126 k-points) to 40 s (bands at 320 k-points) on 16 vCPUs (Intel Xeon), summing to 2.0 min.", "BoltzTraP2, band interpolation and Boltzmann transport, 4 runs (10 atoms, 8 bands): from 5 s (126 irreducible k-points) to 10 s (720 irreducible k-points) on 4 vCPUs (AMD EPYC), summing to 27 s.", "Together these used 36 vCPU-minutes."]}}